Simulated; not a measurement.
{"formula": "SiC", "space_group": "P6_3mc", "property": "spin–orbit splittings at the band edges", "method": {"name": "r²SCAN with spin–orbit coupling", "program": "dft", "known_error": "In our tests on 11 semiconductors with no atom heavier than tellurium, r²SCAN's split-off energies were typically 5% under the measured ones (in Carrier and Wei, arXiv:cond-mat/0403409), while its gaps are usually too narrow, and its spin splittings have had only one test against measurement (Sakano et al., arXiv:1205.3005)."}, "notes": ["The bands, and so the gap, were made self-consistent with spin–orbit coupling, with no atom moved.", "The remaining notes are on the crystal's structure and ground state.", "The gap in r²SCAN is typically 20 to 30% too narrow, by our tests."], "caution": "The crystal's structure or ground state is in some doubt; see the notes after the results.", "values": {"r²SCAN_gap_without_the_coupling_eV": 2.34, "r²SCAN_gap_with_the_coupling_eV": 2.34, "valence_top_at": "Γ", "conduction_bottom_at": "M", "valence_spin_splitting_meV": 0, "valence_spin_splitting_coefficient_α_eV_Å": "under 0.05", "conduction_spin_splitting_meV": 0, "conduction_spin_splitting_coefficient_α_eV_Å": "under 0.05"}, "measured": ["Measured on SiC (4H, P63mc): band gap 3.2 eV (298 K).", "Measured on SiC (4H, P63mc): band gap 3.26 eV (below 5 K).", "Measured on SiC (2H, P63mc): band gap 3.33 eV."], "structure": {"cell": {"a": 3.078, "c": 40.289}, "sites": [["Si", "2a", 0, 0, 0], ["Si", "2a", 0, 0, 0.125], ["Si", "2a", 0, 0, 0.2501], ["Si", "2b", "1/3", "2/3", 0.0625], ["Si", "2b", "1/3", "2/3", 0.3125], ["Si", "2b", "1/3", "2/3", 0.4376], ["Si", "2b", "1/3", "2/3", 0.6876], ["Si", "2b", "1/3", "2/3", 0.8751], ["C", "2a", 0, 0, 0.0469], ["C", "2a", 0, 0, 0.1719], ["C", "2a", 0, 0, 0.297], ["C", "2b", "1/3", "2/3", 0.1095], ["C", "2b", "1/3", "2/3", 0.3594], ["C", "2b", "1/3", "2/3", 0.4844], ["C", "2b", "1/3", "2/3", 0.7346], ["C", "2b", "1/3", "2/3", 0.9221]], "relaxed_in": "r²SCAN", "starting_structure": "a calculated one from the Materials Project"}, "ground_state": {"method": "r²SCAN", "program": "dft", "energy_above_hull_meV_per_atom": 0, "magnetic_order": "none"}, "notes_on_the_results": {"notes": ["Without the coupling, neither edge is a threefold level that lies clear of the other bands, so no split-off energy is given.", "Spins at the valence edge: the band's two branches lie within 1 meV of each other. Near Γ they have no splitting that is linear in k, or one with a coefficient under 0.05 eV Å.", "Spins at the conduction edge: the band's two branches lie within 1 meV of each other. Near M they have no splitting that is linear in k, or one with a coefficient under 0.05 eV Å.", "The remaining notes are on the crystal's structure and ground state.", "One structure of this formula that might lie lower, SiC (a second form in space group R3m, with 98 atoms in its primitive cell), went uncalculated, so the energy above the hull may be too low."]}, "run_times": {"this_property": ["r²SCAN+SOC single point with band energies (32 atoms, 64 k-points, with a search for the band edges over many further k-points): 48 s on 16 vCPUs (AMD EPYC)."]}}